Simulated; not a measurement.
{"formula": "Mg3RhSn2", "space_group": "Immm", "property": "plasma frequency and Fermi velocity", "method": {"name": "r²SCAN", "program": "The DFT code and BoltzTraP2 26.3.1", "known_error": "In our tests on 28 metals, its plasma frequencies missed the measured ones by 13% in the median and were mostly too high, most of all in the magnets Fe and FeSn, at 1.7 and 2.6 times the measured."}, "notes": ["BoltzTraP2 interpolated the bands from 278 irreducible k-points. The sums over the Fermi surface are at 300 K, without spin–orbit coupling. The plasma frequency is Drude's, unscreened. All electrons are taken to have one mean free path λ, which isn't calculated. Correlations that make electrons heavier are left out."], "structure": {"cell": {"a": 4.178, "b": 4.314, "c": 13.743}, "sites": [["Mg", "2a", 0, 0, 0], ["Mg", "4j", 0.5, 0, 0.1528], ["Rh", "2c", 0.5, 0.5, 0], ["Sn", "4j", 0.5, 0, 0.3639]], "relaxed_in": "r²SCAN", "starting_structure": "a calculated one from the Alexandria database"}, "values": {"plasma_frequency_eV": 5.34, "rms_fermi_velocity_1e5_m_per_s": 7.75, "resistivity_times_mean_free_path_1e-16_ohm_m2": 14.3, "lowest_plasma_frequency_eV": 3.39, "highest_plasma_frequency_eV": 6.51, "resistivity_times_mean_free_path_along_best_axis_1e-16_ohm_m2": 10.2, "resistivity_times_mean_free_path_along_worst_axis_1e-16_ohm_m2": 30.8}, "ground_state": {"method": "r²SCAN", "program": "dft", "energy_above_hull_meV_per_atom": 70, "magnetic_order": "none"}, "notes_on_the_results": {"notes": ["The plasma frequency is 6.51 eV along b, 5.63 along a and 3.39 along c, with a root mean square of 5.34. On their own k-mesh, these sums have 0.38 states per eV and atom at the Fermi level.", "The resistivity times λ is 10.2 × 10⁻¹⁶ Ω m² along b, 12.7 along a and 30.8 along c, with a harmonic mean of 14.3."]}, "run_times": {"this_property": ["r²SCAN single point with band energies (6 atoms, 392 k-points, bands at 110 k-points): 16 s on 4 vCPUs (AMD EPYC).", "r²SCAN single point with band energies, 2 runs (6 atoms, 392 k-points): 9 s (bands at 278 k-points) and 9 s (bands at 320 k-points) on 16 vCPUs (AMD EPYC).", "BoltzTraP2, band interpolation and Boltzmann transport, 2 runs (6 atoms, 4 bands): 7 s (110 irreducible k-points) and 9 s (278 irreducible k-points) on 4 vCPUs (Intel Xeon).", "Together these used 6.9 vCPU-minutes."]}}